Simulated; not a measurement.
{"formula": "K2Lu(CO3)(PO4)", "space_group": "P2_1/m", "property": "Bader charges", "method": {"name": "r²SCAN, with Bader's analysis of the density", "program": "our DFT code", "known_error": "In our tests on over 100 crystals, our DFT code's and VASP's mean charges of an element differed by 0.01 e in the median, and by about 0.3 e at most, in perchlorates, where our DFT code's match a calculation with all the electrons."}, "notes": ["Sites are numbered by element in the order of the structure's list, and are given only where an element's atoms differ by 0.05 e or more.", "A Bader charge is not an oxidation state: in a salt it's usually smaller, and in an alloy it also counts how the atoms share the space.", "Our own script averages the atoms' charges, and gives any maximum of the density on a bond between two like atoms of a non-metal or metalloid to those atoms.", "The remaining notes are on the crystal's structure and ground state.", "The gap in r²SCAN is typically 20 to 30% too narrow, by our tests."], "values": {"mean_charges_e": {"K": 0.88, "Lu": 2.27, "C": 2.35, "P": 3.87, "O": -1.47}, "charges_of_unlike_sites_e": {"O1": -1.32, "O2": -1.34, "O3": -1.32, "O4": -1.57, "O5": -1.57, "O6": -1.58}, "mean_basin_volumes_Å3": {"K": 19.8, "Lu": 12.6, "C": 3.5, "P": 2.9, "O": 17.2}}, "structure": {"cell": {"a": 5.648, "b": 6.985, "c": 9.956, "beta": 89.86}, "sites": [["K", "4f", 0.2552, 0.0196, 0.219], ["Lu", "2e", 0.2075, 0.25, 0.6255], ["C", "2e", 0.2597, 0.25, 0.8937], ["P", "2e", 0.715, 0.25, 0.4343], ["O", "2e", 0.0513, 0.25, 0.838], ["O", "2e", 0.2927, 0.25, 0.0172], ["O", "2e", 0.436, 0.25, 0.8068], ["O", "2e", 0.4413, 0.25, 0.4504], ["O", "2e", 0.8307, 0.25, 0.5754], ["O", "4f", 0.2078, 0.5683, 0.6413]], "relaxed_in": "r²SCAN", "starting_structure": "a calculated one from the Materials Project"}, "ground_state": {"method": "r²SCAN", "program": "our DFT code", "energy_above_hull_meV_per_atom": 42, "magnetic_order": "none"}, "notes_on_the_results": {"notes": ["The basins leave out 9% of the cell, where the density is under 0.001 electrons per bohr³."]}, "run_times": {"this_property": ["Our DFT code, r²SCAN single point with Bader charges (24 atoms, 96 k-points): 19 s on 16 vCPUs (Intel Xeon)."]}}